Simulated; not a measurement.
{"formula": "Tl2CrPu3O12", "space_group": "C2/m", "property": "band gap", "method": {"name": "HSE06, without phonons or spin–orbit coupling", "program": "dft", "known_error": "We have no test on such magnets, and in our tests on four magnetic dioxides of actinides HSE06 missed the measured gap by 0.3 eV on average."}, "notes": ["HSE06 can hold up moments and open a false gap in a compound that is really a metal, as many with one d electron or a mixed valence are.", "Spin–orbit coupling, which is left out, splits a partly filled f shell, and may change this gap markedly.", "The remaining notes are on the crystal's structure and ground state.", "A partly filled 5f shell has several states in r²SCAN, and a calculation can end in one that is up to 0.1 eV per atom above the lowest, with another gap and another ranking of the magnetic orders. An order of the 5f electrons can distort a crystal far more here than it really does: in our tests it strained a cubic one by 3.5%.", "r²SCAN puts the filled 5f levels of plutonium too high and the empty ones too low, so the real gap may be much wider than r²SCAN's, as it was by 1.5 to 2 eV in our tests of three dioxides.", "r²SCAN can choose the wrong magnetic order, or give one to a crystal that really has none."], "caution": "The crystal's structure or ground state is in some doubt; see the notes after the results.", "values": {"band_gap_eV": 1.9, "gap_type": "direct", "valence_top_at": "Γ", "conduction_bottom_at": "Γ", "least_direct_gap_eV": 1.9, "band_gap_with_spin_orbit_eV": null}, "structure": {"cell": {"a": 12.272, "b": 7.77, "c": 7.415, "beta": 120.8}, "sites": [["Tl", "4i", 0.3219, 0, 0.5071], ["Cr", "2a", 0, 0, 0], ["Pu", "2c", 0, 0, 0.5], ["Pu", "4e", 0.25, 0.25, 0], ["O", "4i", 0.0574, 0, 0.2934], ["O", "4i", 0.3233, 0, 0.0769], ["O", "8j", 0.1247, 0.1788, 0.0614], ["O", "8j", 0.1307, 0.1823, 0.6634]], "relaxed_in": "r²SCAN", "starting_structure": "a calculated one from the Alexandria database"}, "ground_state": {"method": "r²SCAN", "program": "dft", "energy_above_hull_meV_per_atom": 188, "band_gap_eV": 0.57, "band_gap_with_spin_orbit_eV": 0.52, "magnetic_order": "ferromagnetic"}, "notes_on_the_results": {"notes": ["Both edges belong to the majority spin.", "HSE06 with spin–orbit coupling isn't set up here for magnets. The change that the coupling makes in r²SCAN would leave a gap of 1.86 eV, but what it does to this partly filled shell there needn't hold in HSE06.", "The remaining notes are on the crystal's structure and ground state.", "The crystal's relaxation moved far from the starting structure.", "The crystal's relaxation began in space group R-3m with 18 atoms in the primitive cell, and didn't keep that symmetry.", "The ground state's moments on plutonium are the spins alone, without the orbital moments that spin–orbit coupling brings. The real moments on plutonium, and their order, may be quite different, or they may vanish."]}, "run_times": {"this_property": ["HSE06 single point with band energies, 2 runs (18 atoms, 3×3×3 k-mesh, bands at 5 k-points, spin-polarised): 3.3 to 4.1 min each on 16 vCPUs (AMD EPYC).", "PBEsol+U single point, 2 runs (18 atoms, 2×2×2 k-mesh, spin-polarised): 20 to 26 s each on 4 vCPUs (Intel Xeon).", "PBEsol+U search for the lowest filling of the orbitals (18 atoms, 2×2×2 k-mesh, spin-polarised, light settings): 1.8 min on 4 vCPUs (Intel Xeon).", "Together these used 2.1 vCPU-hours."]}}